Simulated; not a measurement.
{"formula": "CsSrTaSe4", "space_group": "P2_1/m", "property": "relaxed structure and formation energy", "method": {"name": "r²SCAN+rVV10", "program": "dft"}, "notes": ["A learned potential took the relaxation's first steps, and DFT finished it. No distortion of lower symmetry was looked for, except any that an order of spins or orbitals brings, so the crystal may be unstable against one.", "The values with spin–orbit coupling rest on a further run, with no atom moved. All the others leave it out.", "The hull is built from a list of measured and predicted phases of these elements, in the same method. Most of those were relaxed by a learned potential and then loosely by DFT, which in a few left the potential's cell as it was.", "In our tests the cohesive energies of 22 transition metals missed by 0.4 eV per atom on average, and a compound carries its elements' errors in proportion.", "A label such as Se1 counts that element's sites, in the structure's order.", "Our list of phases has no other structure of this formula, so none was compared.", "The gap in r²SCAN+rVV10 is typically 20 to 30% too narrow, by our tests."], "structure": {"cell": {"a": 7.086, "b": 7.236, "c": 9.817, "beta": 108.77}, "sites": [["Cs", "2e", 0.2227, 0.25, 0.4322], ["Sr", "2e", 0.2713, 0.25, 0.9551], ["Ta", "2e", 0.7038, 0.25, 0.8197], ["Se", "2e", 0.9022, 0.25, 0.067], ["Se", "2e", 0.9055, 0.25, 0.6657], ["Se", "4f", 0.4827, 0.5096, 0.7757]], "relaxed_in": "r²SCAN+rVV10", "before_relaxation": {"source": "a calculated one from the Alexandria database", "space_group": "P2_1/m", "cell": {"a": 7.258, "b": 7.37, "c": 9.98, "beta": 107.72}, "sites": [["Cs", "2e", 0.2279, 0.25, 0.4337], ["Sr", "2e", 0.2705, 0.25, 0.9537], ["Ta", "2e", 0.7122, 0.25, 0.8263], ["Se", "2e", 0.9063, 0.25, 0.0683], ["Se", "2e", 0.9124, 0.25, 0.6725], ["Se", "4f", 0.495, 0.5073, 0.7836]]}}, "values": {"formation_energy_eV_per_atom": -1.51, "energy_above_hull_meV_per_atom": 13, "cohesive_energy_eV_per_atom": 4.63, "band_gap_eV": 2.32, "gap_is_direct": false, "least_direct_gap_eV": 2.39, "density_g_per_cm3": 5.0, "volume_Å3_per_atom": 34.04, "magnetic_order": "none", "formation_energy_with_spin_orbit_eV_per_atom": -1.51, "band_gap_with_spin_orbit_eV": 2.31, "least_direct_gap_with_spin_orbit_eV": 2.37, "dimensions_of_bonding": 3, "is_polar": false, "nearest_neighbours_Å": {"Ta–Se": 2.38, "Sr–Se": 3.15, "Cs–Se": 3.57}, "neighbours": {"Cs": "8 Se (1 at 3.57, 1 at 3.69 and 6 at 3.78 Å)", "Sr": "8 Se (6 at 3.15 to 3.25 and 2 at 3.80 Å) and 2 Ta at 3.71 and 3.81 Å [1 more Se at 4.25 Å]", "Ta": "4 Se (1 at 2.38 and 3 at 2.39 Å) [TaSe₄ tetrahedron, angles 103 to 112°]", "Se1": "1 Ta at 2.38 Å, 3 Sr (1 at 3.15 and 2 at 3.80 Å) and 1 Cs at 3.57 Å", "Se2": "1 Ta at 2.39 Å, 1 Sr at 3.17 Å and 3 Cs (1 at 3.69 and 2 at 3.78 Å)", "Se3": "1 Ta at 2.39 Å, 2 Sr at 3.18 and 3.25 Å and 2 Cs at 3.78 Å"}, "lowest_mixture_of_other_formulas": [{"formula": "CsTaSe3", "space_group": "Pnma", "share_of_atoms": 0.714, "formation_energy_eV_per_atom": -1.178, "structure_is_from": "the Materials Project"}, {"formula": "SrSe", "space_group": "Fm-3m", "share_of_atoms": 0.286, "formation_energy_eV_per_atom": -2.388, "structure_is_from": "the Materials Project"}], "energy_above_that_mixture_meV_per_atom": 13}, "notes_on_the_results": {"notes": ["Through its 8 Se, Sr shares edges with 4 Sr and 4 Ta, and corners with 2 Sr. Through its 4 Se, Ta shares edges with 4 Sr. That count leaves out Cs.", "The formation energy is relative to bcc Cs, fcc Sr (ferromagnetic in r²SCAN+rVV10, unlike the real metal; the moments lower that metal by about 8 meV per Sr atom), bcc Ta and trigonal Se.", "No moments survive from a start with parallel spins.", "The band gap is indirect, from a point near k = (0.34, 0, 0.25) to Γ. The least direct gap lies at a point near k = (0.21, 0, −0.01). Here k is in the reciprocal axes of the conventional cell."], "on_the_method": {"known_error": "On compounds with a large volume per atom in our tests, it missed measured formation enthalpies by 0.06 eV per atom and volumes by 1.7% on average. Its competing phases and elements may have used any of our builds. Put on one zero, their energies agreed within 0.13 meV per atom in nine of ten, but about one magnetic run in fifty ended in another state."}}, "run_times": {"relaxation_and_ground_state": ["The learned potential PET-MAD, first guess at the structure, which DFT may not use (14 atoms): 9 s on 4 vCPUs (AMD EPYC).", "r²SCAN+rVV10 single point, 2 runs (14 atoms): 19 s (18 k-points) and 31 s (24 k-points, spin-polarised) on 4 vCPUs (Intel Xeon).", "r²SCAN+rVV10 single point (14 atoms, 90 k-points): 19 s on 16 vCPUs (Intel Xeon).", "r²SCAN+rVV10 relaxation (14 atoms, 24 k-points, 7 steps): 50 s on 16 vCPUs (Intel Xeon).", "r²SCAN+rVV10 single point with band energies, 3 runs (14 atoms, 24 k-points): from 12 s (bands at 30 k-points) to 19 s (bands at 76 k-points) on 16 vCPUs (Intel Xeon), summing to 45 s.", "r²SCAN+rVV10 single point with band energies (14 atoms, 24 k-points, bands at 10 k-points): 27 s on 4 vCPUs (Intel Xeon).", "r²SCAN+rVV10+SOC single point with band energies (14 atoms, 18 k-points, bands at 14 k-points): 26 s on 16 vCPUs (Intel Xeon).", "Together these used 43 vCPU-minutes."]}}